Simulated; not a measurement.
{"formula": "AgScSeS", "space_group": "R3m", "property": "Seebeck coefficient against doping and temperature", "of": {"carriers": "electrons"}, "method": {"name": "Boltzmann equation at a constant relaxation time, on r²SCAN's bands with spin–orbit coupling", "program": "The DFT code and BoltzTraP2 26.3.1", "known_error": "In our only tests with gaps over 1 eV in r²SCAN, on three oxides and TiCoSb, whose gaps reach 2.2 eV, it fell short of all 14 measured coefficients, typically by a third."}, "notes": ["BoltzTraP2 interpolated the bands from 233 k-points that symmetry leaves distinct, and misses further points near the edges by about 1 meV.", "Each mass is that of one parabolic band with as many electrons and the same conductivity or Seebeck coefficient.", "The values without an axis are for grains of all orientations side by side.", "While one sign of carrier conducts, the coefficient depends on how the relaxation time changes with energy, and not on its length. The second set of values has scattering in proportion to the density of states, which in doped crystals missed measurements by more, nearly always falling short, and sometimes had the wrong sign.", "Doping only moves the Fermi level in the static crystal's bands, which is crude at 10²¹ per cm³. Phonon drag and polarons are left out, and whether the crystal can be so doped or so heated isn't calculated.", "The remaining notes are on the crystal's structure and ground state.", "r²SCAN puts Cu's and Ag's filled d levels too high, so such a compound's gap is typically 0.6 to 1.1 eV too narrow, and can close."], "caution": "Some of these results are doubtful; see the notes after them.", "structure": {"cell": {"a": 3.856, "c": 20.85}, "sites": [["Ag", "3a", 0, 0, 0], ["Sc", "3a", 0, 0, 0.1557], ["Se", "3a", 0, 0, 0.4111], ["S", "3a", 0, 0, 0.8835]], "relaxed_in": "r²SCAN", "starting_structure": "a calculated one, made by putting other elements into a structure from the Materials Project or the Crystallography Open Database and relaxing it with the learned potential PET-OMat"}, "values": {"net_doping_per_cm3": [1e+18, 1e+19, 1e+20, 1e+21], "seebeck_coefficient_microvolt_per_K": {"300 K": [-617, -419, -225, -70], "600 K": [-700, -502, -306, -127], "900 K": [-738, -551, -354, -167]}, "seebeck_coefficient_with_scattering_by_density_of_states_microvolt_per_K": {"300 K": [-574, -377, -188, -41], "600 K": [-655, -457, -261, -85], "900 K": [-624, -503, -307, -122]}, "seebeck_coefficient_by_axis_microvolt_per_K": {"a": {"300 K": [-618, -420, -227, -72], "600 K": [-704, -506, -310, -133], "900 K": [-745, -557, -360, -174]}, "c": {"300 K": [-613, -415, -221, -61], "600 K": [-687, -489, -292, -107], "900 K": [-714, -529, -332, -140]}}, "conductivity_over_relaxation_time_1e18_per_ohm_m_s": {"300 K": [0.036, 0.36, 3.6, 32], "600 K": [0.033, 0.33, 3.3, 30], "900 K": [0.031, 0.3, 3.0, 28]}, "conductivity_over_relaxation_time_by_axis_1e18_per_ohm_m_s": {"a": {"300 K": [0.041, 0.41, 4.1, 37], "600 K": [0.038, 0.38, 3.8, 36], "900 K": [0.036, 0.36, 3.6, 34]}, "c": {"300 K": [0.026, 0.26, 2.6, 21], "600 K": [0.023, 0.22, 2.2, 19], "900 K": [0.019, 0.19, 1.9, 16]}}, "undoped_seebeck_coefficient_microvolt_per_K": {"900 K": 29}, "undoped_seebeck_coefficient_with_scattering_by_density_of_states_microvolt_per_K": {"900 K": 575}, "undoped_seebeck_coefficient_by_axis_microvolt_per_K": {"a": {"900 K": -4}, "c": {"900 K": 140}}, "undoped_conductivity_over_relaxation_time_1e18_per_ohm_m_s": {"900 K": 0.0048}, "undoped_conductivity_over_relaxation_time_by_axis_1e18_per_ohm_m_s": {"a": {"900 K": 0.0055}, "c": {"900 K": 0.0033}}, "undoped_carriers_of_each_sign_per_cm3": {"900 K": 7.1e+16}, "fermi_level_above_the_conduction_band_bottom_eV": {"300 K": [-0.12, -0.06, 0.0, 0.13], "600 K": [-0.3, -0.18, -0.06, 0.11], "900 K": [-0.5, -0.32, -0.14, 0.08]}, "conductivity_mass_in_electron_masses": {"300 K": [0.78, 0.78, 0.79, 0.88], "600 K": [0.85, 0.85, 0.86, 0.94], "900 K": [0.93, 0.93, 0.94, 1.0]}, "seebeck_mass_in_electron_masses": {"300 K": [2.6, 2.6, 2.6, 2.4], "600 K": [2.5, 2.5, 2.5, 2.4], "900 K": [2.4, 2.4, 2.4, 2.4]}, "highest_power_factor_over_relaxation_time_1e10_W_per_m_K2_s": {"300 K": 21, "600 K": 50, "900 K": 78}, "doping_at_that_power_factor_per_cm3": {"300 K": 3e+20, "600 K": 7e+20, "900 K": 1e+21}, "seebeck_coefficient_at_that_power_factor_microvolt_per_K": {"300 K": -148, "600 K": -154, "900 K": -167}, "gap_of_these_bands_eV": 1.24}, "ground_state": {"method": "r²SCAN", "program": "dft", "energy_above_hull_meV_per_atom": 16, "magnetic_order": "none"}, "notes_on_the_results": {"notes": ["The undoped crystal's own electrons and holes change the coefficient by 10 μV/K or more up to 10¹⁸ per cm³ at 900 K, and the second set's often at heavier doping and lower temperature too. Those values hang on the gap, and on giving electrons and holes the same relaxation time. r²SCAN usually makes a gap too narrow. HSE06 gives these bands a gap of 1.82 eV.", "The bands have a gap of 1.24 eV, against a gap of 1.34 eV without spin–orbit coupling.", "Within 0.3 eV of their bottom, the conduction bands have minima at the zone-boundary point k = (0, 0.5, 1) (3 valleys). Here k is in the reciprocal axes of the conventional cell. Valleys with a barrier of under 15 meV between them count as one.", "The undoped values hang on the gap, and the coefficient above all on the assumption that electrons and holes have the same relaxation time. At 900 K they hold only for a perfect crystal, since a real one's defects can outnumber so few carriers. At 300 and 600 K the gap is too wide for the sums to give them.", "The highest power factor is sought among the dopings of 10¹⁷ to 10²¹ per cm³ that give the coefficient the carriers' own sign, and leave the Fermi level within 0.5 eV of the gap. At 900 K it is still rising at one of those limits."]}, "run_times": {"this_property": ["r²SCAN+SOC single point with band energies, 2 runs (4 atoms, 108 k-points): 14 s (bands at 58 k-points) and 15 s (bands at 54 k-points) on 4 vCPUs (AMD EPYC).", "r²SCAN+SOC single point with band energies (4 atoms, 108 k-points, bands at 161 k-points): 13 s on 16 vCPUs (AMD EPYC).", "BoltzTraP2, band interpolation and Boltzmann transport (4 atoms, 12 bands, 233 irreducible k-points): 12 s on 4 vCPUs (Intel Xeon).", "BoltzTraP2, band interpolation and search for valleys (4 atoms, 12 bands, 233 irreducible k-points): 7 s on 4 vCPUs (Intel Xeon).", "Together these used 6.7 vCPU-minutes."]}}